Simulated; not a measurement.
{"formula": "Hg4GeS6", "space_group": "Cc", "property": "Bader charges", "method": {"name": "r²SCAN+rVV10, with Bader's analysis of the density", "program": "our DFT code", "known_error": "In our tests on over 100 crystals, our DFT code's and VASP's mean charges of an element differed by 0.01 e in the median, and by about 0.3 e at most, in perchlorates, where our DFT code's match a calculation with all the electrons."}, "notes": ["Sites are numbered by element in the order of the structure's list, and are given only where an element's atoms differ by 0.05 e or more.", "A Bader charge is not an oxidation state: in a salt it's usually smaller, and in an alloy it also counts how the atoms share the space.", "Our own script averages the atoms' charges, and gives any maximum of the density on a bond between two like atoms of a non-metal or metalloid to those atoms.", "The values leave out spin–orbit coupling.", "The remaining notes are on the crystal's structure and ground state.", "Without spin–orbit coupling, a narrow gap in r²SCAN+rVV10 of a compound of Sb, Te, Hg or Tl can be too wide as well as too narrow."], "values": {"mean_charges_e": {"Hg": 0.62, "Ge": 1.44, "S": -0.65}, "charges_of_unlike_sites_e": {"S1": -0.67, "S2": -0.7, "S3": -0.72, "S4": -0.54, "S5": -0.72, "S6": -0.56}, "mean_basin_volumes_Å3": {"Hg": 23.3, "Ge": 12.0, "S": 25.8}}, "structure": {"cell": {"a": 12.372, "b": 7.196, "c": 12.381, "beta": 109.43}, "sites": [["Hg", "4a", 0, 0.0618, 0], ["Hg", "4a", 0.1316, 0.3007, 0.3439], ["Hg", "4a", 0.3121, 0.3803, 0.6938], ["Hg", "4a", 0.3328, 0.0965, 0.0068], ["Ge", "4a", 0.0603, 0.2358, 0.755], ["S", "4a", 0.1058, 0.484, 0.6721], ["S", "4a", 0.1358, 0.2797, 0.9417], ["S", "4a", 0.1385, 0.0083, 0.2049], ["S", "4a", 0.319, 0.2522, 0.5052], ["S", "4a", 0.3731, 0.2583, 0.2048], ["S", "4a", 0.4421, 0.2647, 0.8853]], "relaxed_in": "r²SCAN+rVV10", "starting_structure": "a calculated one from the Materials Project"}, "ground_state": {"method": "r²SCAN+rVV10", "program": "our DFT code", "energy_above_hull_meV_per_atom": 18, "magnetic_order": "none"}, "run_times": {"this_property": ["Our DFT code, r²SCAN+rVV10 single point with Bader charges (22 atoms, 81 k-points): 32 s on 16 vCPUs (AMD EPYC)."]}}